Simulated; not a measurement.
{"formula": "V3BO6", "space_group": "Pnma", "property": "band gap and magnetic moments under pressure", "method": {"name": "r²SCAN+U (U = 1 eV on V), from cells of slightly less and more volume with the shape and atoms relaxed, at 0 K", "program": "dft", "known_error": "In our tests of r²SCAN on nine mostly stiff crystals without moments, the gap's dE/d ln V was on average 1.0 eV from the measured one and its dE/dP 7 meV per GPa, though a soft crystal's error per GPa can be many times that, and those tests say nothing of a magnet's slopes."}, "notes": ["The remaining notes are on the crystal's structure and ground state.", "In our tests on oxides, the gap in r²SCAN with a U missed measured ones by 0.5 eV on average, and was about as often too wide as too narrow.", "r²SCAN+U can choose the wrong magnetic order, or give one to a crystal that really has none."], "caution": "Some of these results are doubtful; see the notes after them.", "structure": {"cell": {"a": 10.179, "b": 8.575, "c": 4.427}, "sites": [["V", "4c", 0.0913, 0.25, 0.0347], ["V", "8d", 0.1295, 0.5693, 0.526], ["B", "4c", 0.2786, 0.25, 0.5952], ["O", "4c", 0.2752, 0.25, 0.273], ["O", "4c", 0.4128, 0.25, 0.7316], ["O", "8d", 0.0311, 0.0828, 0.2696], ["O", "8d", 0.2126, 0.1104, 0.7384]], "relaxed_in": "r²SCAN+U (U = 1 eV on V)", "starting_structure": "a calculated one from the Materials Project"}, "values": {"gap_slope_with_pressure_meV_per_GPa": null, "gap_slope_with_log_volume_eV": null, "least_direct_gap_slope_with_log_volume_eV": 2.37, "log_moment_slope_with_log_volume": 0.17, "hydrostatic_bulk_modulus_GPa": 199}, "ground_state": {"method": "r²SCAN+U", "program": "dft", "energy_above_hull_meV_per_atom": 0, "band_gap_eV": 0.64, "magnetic_order": "ferromagnetic"}, "notes_on_the_results": {"notes": ["With 2% less and more volume (steps of 0.02 in ln V), and the shape and atoms relaxed, in the same magnetic order, the pressure changes by +4.15 and −3.79 GPa, which is a bulk modulus of 199 GPa. Each 1% of volume changes a by 0.38%, b by 0.30% and c by 0.33%.", "The r²SCAN+U gap changes by −48 meV when squeezed and by +35 meV when stretched. Those make no single slope, as the bottom of the conduction bands moves to another k-point when squeezed. The squeezed side alone gives a dE/d ln V of 2.40 eV and the stretched side 1.75, and neither counts as a result.", "The least direct gap changes by −49 meV when squeezed and by +46 meV when stretched, so its dE/d ln V is 2.37 eV and its dE/dP is −12.0 meV per GPa.", "The integral of the spin density's size, which is 0.64 μB per atom, changes by −0.32% when squeezed and by +0.34% when stretched, so d ln m/d ln V is 0.17. The net moment doesn't change.", "The remaining notes are on the crystal's structure and ground state.", "The gap depends on the magnetic order: on the k-points of the final runs in r²SCAN+U, an order with opposed spins at +2.4 meV per V has a gap about 0.4 eV wider than the given order's."]}, "run_times": {"this_property": ["r²SCAN+U relaxation in a fixed cell, 6 runs (40 atoms, 108 k-points, spin-polarised): from 77 s (2 steps) to 2.8 min (5 steps) on 16 vCPUs (Intel Xeon), summing to 13 min.", "r²SCAN+U single point with band energies, 3 runs (40 atoms, 108 k-points, spin-polarised): from 77 s to 1.7 min (both of those: bands at 51 k-points) on 16 vCPUs (Intel Xeon), summing to 4.7 min.", "Together these used 4.7 vCPU-hours."]}}